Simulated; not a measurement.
{"formula": "C4H2N4S4", "space_group": "C2/c", "property": "Bader charges", "method": {"name": "r²SCAN+rVV10, with Bader's analysis of the density", "program": "our DFT code", "known_error": "In our tests on over 100 crystals, our DFT code's and VASP's mean charges of an element differed by 0.01 e in the median, and by about 0.3 e at most, in perchlorates, where our DFT code's match a calculation with all the electrons."}, "notes": ["Sites are numbered by element in the order of the structure's list, and are given only where an element's atoms differ by 0.05 e or more.", "A Bader charge is not an oxidation state: in a salt it's usually smaller, and in an alloy it also counts how the atoms share the space.", "Our own script averages the atoms' charges, and gives any maximum of the density on a bond between two like atoms of a non-metal or metalloid to those atoms.", "The remaining notes are on the crystal's structure and ground state.", "In a crystal of molecules, the gap in r²SCAN+rVV10 was typically 35 to 45% narrower than by G₀W₀ in our tests."], "values": {"mean_charges_e": {"C": 0.38, "H": 0.19, "N": -0.74, "S": 0.27}, "charges_of_unlike_sites_e": {"C1": 0.32, "C2": 0.43, "S1": 0.17, "S2": 0.38}, "mean_basin_volumes_Å3": {"C": 9.3, "H": 5.5, "N": 14.4, "S": 22.9}}, "structure": {"cell": {"a": 9.534, "b": 4.785, "c": 17.586, "beta": 100.13}, "sites": [["C", "8f", 0.0366, 0.0658, 0.1517], ["C", "8f", 0.062, 0.2815, 0.9364], ["H", "8f", 0.1238, 0.4394, 0.9717], ["N", "8f", 0.0705, 0.2283, 0.5597], ["N", "8f", 0.1285, 0.0283, 0.611], ["S", "8f", 0.085, 0.3272, 0.2221], ["S", "8f", 0.1299, 0.0854, 0.8697]], "relaxed_in": "r²SCAN+rVV10", "starting_structure": "a measured one from the Crystallography Open Database"}, "ground_state": {"method": "r²SCAN+rVV10", "program": "our DFT code", "energy_above_hull_meV_per_atom": 359, "magnetic_order": "none"}, "notes_on_the_results": {"notes": ["The remaining notes are on the crystal's structure and ground state.", "Its volume ends 6% smaller than in the measured structure from which it began. The calculation leaves out thermal and zero-point expansion."]}, "run_times": {"this_property": ["Our DFT code, r²SCAN+rVV10 single point with Bader charges (28 atoms, 120 k-points): 12 s on 16 vCPUs (AMD EPYC)."]}}